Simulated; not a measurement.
{"formula": "YPtSn2", "space_group": "Cmcm", "property": "optical response and colour of a metal", "method": {"name": "r²SCAN", "program": "dft", "known_error": "In our tests on 21 metals, its reflectance near 633 nm missed the measured one by 4 percentage points in the median, but by 19 to 28 in copper, TiN and AuAl₂, and in an earlier test by 38 in VN."}, "notes": ["The spectrum is that of independent particles, without local fields or spin–orbit coupling. The free electrons' damping isn't calculated, but taken as 0.1 eV. The transitions between bands are smeared by 0.1 eV, and their lifetimes, which would smooth peaks and dips, are left out.", "A reflectance is a flat surface's at normal incidence, and the colour is that of its mirror reflection in daylight. They and ε are means over polarisations. The film is free-standing and has that mean ε, and the sunlight is AM1.5G. The sphere is far smaller than the wavelength, and a value for a range is a mean over photon energy.", "The lowest plasmon is taken as the first energy at which ε₁ rises through zero with an ε₂ under 2, or under 5 if that zero is sharp. The strongest peak of energy loss can lie far higher. Over 8 eV ε₁ often grazes zero, so the plasmon can be many eV wide, and another zero could have counted. Its energy hasn't been tested against measurement.", "The remaining notes are on the crystal's structure and ground state.", "r²SCAN puts grey tin, the reference for Sn, about 0.1 eV per atom too far below white tin, the metal (against the real difference in Mehl et al., arXiv:2010.07168). So a metal's formation energy can be about 0.1 eV too high for each Sn atom, as our fit to measured intermetallics also finds, with a wide scatter. That changes its energy above the hull only where elemental Sn is a competing phase."], "caution": "The crystal's structure or ground state is in some doubt; see the notes after the results.", "values": {"unscreened_plasma_energy_of_free_electrons_eV": 4.18, "least_unscreened_plasma_energy_over_polarisations_eV": 2.65, "polarisation_of_plasmon_and_onset": "along a", "lowest_plasmon_eV": 13.7, "interband_onset_eV": null, "reflectance_percent": {"450 nm": 49, "550 nm": 51, "633 nm": 52, "650 nm": 52}, "permittivity_at_633_nm": {"ε1": 2.2, "ε2": 18}, "interband_ε2": {"0.5 eV": 31, "0.75 eV": 36, "1 eV": 33, "1.25 eV": 25, "1.5 eV": 19, "2 eV": 18, "3 eV": 15, "5 eV": 7.6}, "colour_CIELAB": {"L*": 77, "a*": 1, "b*": 2, "C*": 2}, "sunlight_absorbed_by_an_opaque_piece_percent": 44, "daylight_through_a_10_nm_film_percent": 25, "width_of_hyperbolic_range_eV": 0.0, "absorption_of_a_small_sphere_in_water_um2_per_um3": {"400 to 700 nm": 15, "700 to 1350 nm": 6.0}, "mean_interband_ε2_from_800_to_2500_nm": 29}, "structure": {"cell": {"a": 4.246, "b": 19.618, "c": 4.546}, "sites": [["Y", "4c", 0, 0.1054, 0.25], ["Pt", "4c", 0, 0.3299, 0.25], ["Sn", "4c", 0, 0.4605, 0.25], ["Sn", "4c", 0, 0.7458, 0.25]], "relaxed_in": "r²SCAN", "starting_structure": "a guess, made by putting other elements into a structure that a learned potential had relaxed, and scaling its cell"}, "ground_state": {"method": "r²SCAN", "program": "dft", "energy_above_hull_meV_per_atom": 148, "magnetic_order": "none"}, "notes_on_the_results": {"notes": ["The free electrons' plasma energy is 4.18 eV (4.8 along a, 2.6 along b and 4.8 along c). The plasmon is given for light polarised along a, where the crystal conducts best. That polarisation's ε₁ first rises through zero at 1.43 eV, but with an ε₂ of 14 that is too damped to count as a plasmon. The lowest zero that is sharp, or has little loss, is the plasmon at 13.70 eV.", "Up to 8 eV, the mean ε₂ of the transitions between bands has a local peak of 36 at 0.8 eV. For light polarised along a, the ε₂ of the transitions between bands is already over 1 at 0.3 eV, the lowest energy that is looked at, so no onset is given. A clear window, in which it stays under 1 just above the plasmon, is looked for only where the plasmon lies under 5 eV.", "At 633 nm, by axis, ε is 2.8 + 15i along a, 10 + 23i along b and −6.1 + 17i along c. Depending on the polarisation, it reflects 46% along a, 51% along b and 59% along c, a contrast of 13 points.", "The absorption of a small sphere of it in water has no strong, clear peak between 0.5 and 5 eV, but rises to 60 μm² per μm³ by 5 eV. The sphere's plasmon needs ε₁ near −3.5 and a small ε₂.", "From 0.40 eV to 2.84 eV, ε₁ is negative for one polarisation and positive for another, and that is the widest of several such stretches. But to count as hyperbolic it has to be larger in size than ε₂ in both, and no such range is 0.05 eV wide. Within that stretch it comes nearest at 0.56 eV, where ε is −46 + 36i along a, 21 + 36i along b and −29 + 55i along c.", "The remaining notes are on the crystal's structure and ground state.", "Another structure of this formula, one built by analogy with a form of YPtGe₂, in space group Immm, lies 70 meV per atom below the crystal."]}, "run_times": {"this_property": ["r²SCAN single point with independent-particle optics (8 atoms, 320 k-points, 160-point k-mesh for the optics, 132 bands, k·p interpolation between the k-points): 99 s on 4 vCPUs (Intel Xeon)."]}}